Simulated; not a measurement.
{"formula": "Ba2Pd6SiAs", "space_group": "R-3m", "property": "Bader charges", "method": {"name": "r²SCAN, with Bader's analysis of the density", "program": "our DFT code", "known_error": "In our tests on over 100 crystals, our DFT code's and VASP's mean charges of an element differed by 0.01 e in the median, and by about 0.3 e at most, in perchlorates, where our DFT code's match a calculation with all the electrons."}, "notes": ["A Bader charge is not an oxidation state: in a salt it's usually smaller, and in an alloy it also counts how the atoms share the space.", "Our own script averages the atoms' charges, and gives any maximum of the density on a bond between two like atoms of a non-metal or metalloid to those atoms.", "Electrons between the atoms, as in an electride, count as an atom's unless the density has a maximum there."], "structure": {"cell": {"a": 6.712, "c": 16.411}, "sites": [["Ba", "6c", 0, 0, 0.2845], ["Pd", "18h", 0.136, 0.864, 0.1113], ["Si", "3a", 0, 0, 0], ["As", "3b", 0, 0, 0.5]], "relaxed_in": "r²SCAN", "starting_structure": "a calculated one from the Alexandria database"}, "values": {"mean_charges_e": {"Ba": 1.33, "Pd": -0.51, "Si": 0.68, "As": -0.31}, "mean_basin_volumes_Å3": {"Ba": 26.0, "Pd": 21.6, "Si": 13.5, "As": 18.3}}, "ground_state": {"method": "r²SCAN", "program": "our DFT code", "energy_above_hull_meV_per_atom": 22, "magnetic_order": "none"}, "run_times": {"this_property": ["Our DFT code, r²SCAN single point with Bader charges (10 atoms, 432 k-points): 34 s on 4 vCPUs (AMD EPYC)."]}}